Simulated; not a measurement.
{"material": "amorphous Fe₇₂Nb₁₆B₁₂", "nominal_atomic_percent": {"B": 12.0, "Fe": 72.0, "Nb": 16.0}, "how_its_cells_were_made": "The learned potential PET-OMat-S 1.0 cooled 4 melts of about 100 atoms (starting temperature 2800 to 3500 K) at 78 to 95 K/ps, with its pressure corrected to DFT's, to 45% of their starting temperature, and then to 300 K in a few ps. VASP, in r²SCAN at one k-point, with collinear spin from a ferromagnetic start, then relaxed each glass's atoms and volume at 0 K. So fast a quench leaves more disorder than a real glass has, and the composition may really crystallise or unmix.", "cell": "Number 1 of 4. One cell's values scatter about the glass's.", "atoms_in_the_cell": {"B": 12, "Fe": 72, "Nb": 16}, "structure": {"method": "A learned potential's quench, relaxed in r²SCAN by VASP.", "cubic_cell_side_angstrom": 10.659, "positions_angstrom": {"B": [[7.37, 5.2, 10.6], [5.0, 9.78, 2.96], [6.27, 5.66, 2.45], [1.34, 9.41, 10.04], [1.82, 8.48, 3.43], [8.09, 0.83, 4.97], [8.94, 4.56, 5.65], [1.17, 5.82, 5.31], [5.01, 3.64, 9.63], [7.37, 2.29, 2.28], [2.94, 0.83, 5.24], [6.65, 0.86, 6.03]], "Fe": [[0.43, 9.9, 3.01], [2.77, 4.4, 1.77], [5.69, 3.53, 2.63], [1.77, 9.71, 5.49], [3.95, 1.86, 9.04], [6.55, 2.72, 0.3], [9.9, 10.54, 5.02], [5.42, 5.93, 5.79], [1.7, 0.81, 9.43], [10.06, 6.04, 6.75], [6.77, 6.95, 0.81], [9.12, 0.65, 2.94], [5.79, 7.95, 6.76], [0.44, 7.73, 4.8], [10.06, 8.89, 6.69], [9.41, 3.58, 7.63], [10.08, 10.04, 9.01], [9.16, 6.43, 0.42], [5.36, 3.72, 5.28], [1.04, 2.08, 2.28], [6.47, 1.86, 4.17], [10.32, 8.55, 0.4], [3.99, 2.61, 0.71], [2.72, 0.48, 1.02], [1.28, 2.91, 0.11], [7.82, 2.76, 5.93], [5.23, 8.21, 9.43], [3.52, 9.84, 9.71], [5.28, 1.02, 2.15], [1.08, 1.43, 4.46], [0.12, 4.78, 9.38], [5.52, 0.47, 10.37], [1.49, 9.51, 8.0], [8.1, 6.81, 5.57], [8.42, 5.89, 8.86], [4.28, 4.04, 7.5], [7.2, 4.83, 4.24], [8.37, 8.83, 1.81], [5.65, 9.15, 1.14], [10.05, 5.61, 4.2], [3.81, 8.21, 2.79], [1.25, 6.26, 0.42], [2.63, 2.77, 6.12], [7.32, 4.97, 6.9], [7.85, 4.39, 1.76], [7.5, 0.42, 1.19], [9.17, 2.39, 1.18], [1.97, 8.67, 1.27], [1.7, 2.96, 8.32], [2.54, 7.55, 9.36], [3.84, 6.49, 7.62], [2.87, 10.4, 3.34], [1.58, 7.43, 6.89], [1.65, 5.15, 7.45], [8.02, 1.08, 9.72], [0.34, 3.76, 5.87], [4.36, 5.44, 3.4], [3.65, 8.83, 7.39], [10.58, 7.45, 2.4], [8.97, 8.55, 4.05], [7.01, 10.25, 3.41], [3.08, 0.48, 7.29], [8.65, 3.78, 10.0], [8.02, 8.04, 7.69], [10.17, 1.99, 9.33], [5.36, 4.79, 0.71], [4.77, 1.76, 6.31], [1.47, 4.02, 3.84], [8.33, 6.48, 2.79], [1.97, 6.36, 3.04], [7.47, 9.43, 5.72], [3.06, 4.98, 5.44]], "Nb": [[4.0, 6.84, 0.88], [3.55, 2.44, 3.62], [6.18, 7.7, 3.77], [10.56, 7.43, 8.92], [9.32, 2.93, 3.89], [3.34, 7.51, 5.08], [10.56, 0.33, 0.68], [5.86, 10.36, 7.93], [4.83, 10.11, 5.18], [10.56, 4.65, 1.8], [7.85, 9.09, 10.01], [5.87, 5.74, 8.92], [0.45, 1.19, 6.94], [6.55, 2.66, 8.2], [8.54, 0.54, 7.36], [3.02, 4.74, 9.74]]}}, "density": {"method": "The volume that VASP's r²SCAN gave after the learned potential's quench.", "known_error": "Against 31 measured amorphous metals it was 3% high on average, and its root-mean-square error in a change was 9%.", "g_per_cm3": 7.73}}